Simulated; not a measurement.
{"subject": "A step of wet etching: the Si–H bond of Si(SiH₃)(OH)₂–H, attacked in water by H₂O₂ with HCl, as an oxidant, with 3 further water molecules", "context": "The cluster is a free molecule that stands for one site of silicon, with no lattice to hold it. The etchant is met in the SC-2 clean. Clusters and etchants are crossed systematically, so this needn't be a workable etch, and one step's rate isn't a film's etch rate.", "cluster_smiles": "O[Si:1](O)([SiH3])[H:2]", "etchant_smiles": "[OH:3][OH:4].Cl", "numbered_atoms": "1 is the centre, 2 leaves it, and 3 or an atom like it attacks, and parts from 4. Protons on N, O, S and halogens are free to move, so the names are of the starting forms.", "total_charge": 0, "method": {"search": "A learned potential (OrbMol-v2), with a correction for the solvent that we fitted to DFT, searched at random for the complexes, intermediates and saddles, with protons passing directly or by way of the other molecules. It kept only paths on which the named etchant breaks the named bond, though a water may bind the centre too, and which leave the cluster's other bonds whole. So an attack by another of the molecules, on another bond or on a capping group may be faster. Most of that search ran on a quicker network that we taught to copy the potential, which then refined the lowest. A further search sought only a 1,2-shift, in which the oxidant's O binds one end of the bond, and the other end moves on to it as the oxidant splits. All structures are closed shells, so no path by way of radicals, or of the solid's own electrons and holes, was searched.", "structures_and_vibrations": "B3LYP-D4 in PySCF, in a C-PCM continuum of water with SMD's radii (but at least 2 Å for metals), then converged the lowest candidates, followed each saddle downhill to both its ends by relaxations in short steps, and gave the vibrations, by differences of its forces. Its basis is def2-SVP on H to F, and def2-TZVP on heavier atoms without the main groups' f functions, with diffuse functions on N, chalcogens and halogens. Every structure, vibration and energy here is from DFT or beyond. ", "energies": "Final energies are single points by PySCF, in the def2-TZVPD basis with density fitting, in SMD's continuum of water at 25 °C, with SMD18's radii for Br and I and at least 2 Å for each metal. Elements past Kr have def2's scalar-relativistic core potentials, and there is no other relativity, no spin–orbit coupling and no counterpoise correction. The second continuum is C-PCM, with 1.2 times the van der Waals radii (1.32 Å for H, and at least 2.4 Å for metals) and no surface tensions. The values in a vacuum are on the same structures. There most ions with two or more negative charges don't bind their last electrons, which only the basis holds in. CCSD(T) is a composite estimate of its basis limit in a vacuum, with ωB97M-V's solvation energy added: Hartree–Fock in quadruple zeta, MP2's correlation extrapolated from triple and quadruple zeta (both by PySCF), and Psi4's DLPNO-CCSD(T) less its local MP2 in triple zeta, with its normal cut-offs, but for a tight one on pairs and looser ones on triples. The bases are jun-cc-pV(n+d)Z for H, B to F and Al to Cl, cc-pwCVnZ for the d block, and aug-cc-pwCVnZ less its highest diffuse shell for the heavier p block, with core potentials from Cu on. The d block's outer cores and the heavier p block's d shells are correlated, and other cores are frozen. On 14 small reactions of ours, the local approximation was 0.014 eV (0.6% of their mean size) from canonical CCSD(T) on average, and at most 0.04 eV (3%), and bound every complex a little too weakly.", "charges_and_bond_orders": "Charges, Wiberg's bond orders (both in intrinsic atomic orbitals) and frontier levels are ωB97M-V's in SMD. Atoms are numbered by their lines in that point's own structure, and angles are in degrees.", "free_energies": "A free energy adds to each method's energy the zero-point and thermal terms of a rigid rotor and harmonic oscillator, with Grimme's free-rotor entropy for soft modes, at 1 mol/L. Each state is the lowest arrangement that was found for it, with no symmetry number or entropy of conformers, so values are for one bond. Changes of conformer and of hydrogen bonds, the moves of protons away from an intermediate's centre or within the reactants' and products' complexes, and a metal's uptake of water are all taken to be fast.", "barriers_and_rates": "The barrier is the largest rise in free energy along the path, from the separate reactants, their complex, or any intermediate that is reached before that rise's top. B3LYP-D4, with estimated thermal terms, judges which minima off the path are so reached. But where such a minimum seemed deep enough to raise the barrier, and its way in lay within about 30 kJ/mol of that top, ωB97M-V at 25 °C settles it for all methods. Every method's barrier is along the path that is lowest by ωB97M-V, which needn't be its own lowest. Rates are Eyring's, with no tunnelling or recrossing. The continuum is that of pure water at 25 °C at every temperature, which is a rough stand-in for a hot or concentrated bath, and its own entropy is counted in the energy. Bringing molecules together costs a gas's entropy here, so a barrier from the separate reactants probably grows too fast with temperature, by roughly 15 kJ/mol in 100 K, and these rates give no reliable activation energy."}, "known_errors": "These calculations missed their check against measurements, in every method. On 31 measured rates of molecules in water, ωB97M-V's barriers are 13 kJ/mol (17%) off on average, which is over a hundredfold in rate. It orders 49 of 53 clearly different pairs of molecules' rates rightly, but its differences are about as far off as the measured ones are large. Against 19 etch rates of Si, Ge and their compounds, each taken as one site's barrier, it's 27 kJ/mol (30%) off, and orders only 16 of 21 clear pairs rightly, so it doesn't predict selectivities. Its 22 activation energies are 30 kJ/mol (51%) too low on average. No molecule tested an oxidation, fluoride's attack on Si, or any bond of Si or Ge but Si–O, and nothing tested HfO₂, ZrO₂, a low-k film or any III–V compound but AlN. For Si–Si and Si–H bonds, ωB97M-V's barriers are 4 kJ/mol (5%) off on average against five etch rates of silicon, in baths with no oxidant. In our oxidations by peroxides, ωB97M-V is on average 14 kJ/mol (about 12% of the barrier) above CCSD(T) at 100 highest saddles whose O–O is over 1.7 Å, by up to 49, but on average level with it at 292 shorter ones. So a barrier with a long O–O is probably too high, and its choice between two mechanisms with unlike O–O lengths is unreliable. The products' complex is the lowest oxidised form that was found, which may lie further steps beyond the last saddle. In our own tests, three new searches in place of the one, with an earlier and less thorough way of following them up, moved 102 barriers by 4 kJ/mol (6%) on average, 13 of them by over 10, and by at most 26. Converging and vibrating the structures again in a triple-zeta basis on every atom moved 21 smaller cases' barriers by 1.2 kJ/mol (1.4%) on average, and by at most 4. The forces leave out the grid's response. Adding it, on a finer grid, moved 34 structures' free energies by 0.3 kJ/mol on average (0.4% of a typical barrier), and by at most 3.", "separate_reactants": {"about": "The zero of every level is the cluster alone at 1 mol/L, and the etchant together with its waters at 1 mol/L, each in the continuum. That leaves out the coming together of Cl⁻, H₃O⁺ and H₂O₂ from a dilute bath, whose free energy is +42 kJ/mol by ωB97M-V at 1 mol/L, from three waters round each.", "cluster": {"centre": "Si2", "centre's_charge": 1.24, "centre's_neighbours": [{"atoms": "Si2–H6", "group": "H, which leaves", "length_ang": 1.486, "bond_order": 0.87, "charge": -0.21}, {"atoms": "Si2–O1", "group": "OH", "length_ang": 1.658, "bond_order": 0.75, "charge": -0.92, "hydrogen_bonds_accepted": 0, "angle_from_the_leaving_atom": 109}, {"atoms": "Si2–O3", "group": "OH", "length_ang": 1.658, "bond_order": 0.75, "charge": -0.92, "hydrogen_bonds_accepted": 0, "angle_from_the_leaving_atom": 109}, {"atoms": "Si2–Si4", "group": "SiH₃", "length_ang": 2.342, "bond_order": 0.96, "charge": 0.35, "angle_from_the_leaving_atom": 115}], "highest_filled_eV": -10.141, "lowest_empty_eV": 0.832}, "etchant_with_its_waters": {"molecules": "H₂O₂ + Cl⁻ + H₃O⁺ + 2 H₂O", "highest_filled_eV": -9.955}}, "mechanism": "oxidation in several steps", "lowest_path_found": [{"point": "the reactants' complex", "molecules": "Si₂H₆O₂ + H₂O₂ + Cl⁻ + H₃O⁺ + 2 H₂O", "free_energy_at_25_C_kJ_per_mol": {"ωB97M-V": 12.1, "PBE0-D3(BJ)": 4.2, "r²SCAN-D4": 4.4, "LC-ωPBE-D3(BJ)": 10.4, "CCSD(T)": 12.2, "ωB97M-V in C-PCM": 9.8}, "energy_without_thermal_terms_by_ωB97M-V_kJ_per_mol": -45.4, "centre": "Si2", "centre's_charge": 1.24, "centre's_neighbours": [{"atoms": "Si2–H5", "group": "H, which leaves", "length_ang": 1.482, "bond_order": 0.88, "charge": -0.18}, {"atoms": "Si2–O1", "group": "OH", "length_ang": 1.651, "bond_order": 0.77, "charge": -0.88, "hydrogen_bonds_accepted": 1, "angle_from_the_leaving_atom": 107}, {"atoms": "Si2–O3", "group": "OH", "length_ang": 1.678, "bond_order": 0.67, "charge": -0.87, "hydrogen_bonds_accepted": 1, "angle_from_the_leaving_atom": 108}, {"atoms": "Si2–Si4", "group": "SiH₃", "length_ang": 2.353, "bond_order": 0.94, "charge": 0.32, "angle_from_the_leaving_atom": 114}]}, {"point": "saddle 1", "what": "Between the two ends of its descents, Si2–O7 forms, H19 moves from O7 to O9 and H25 moves from O11 to O3.", "unstable_mode_per_cm": "470i", "that_mode_mostly_changes": ["O9–H19", "O7–H19"], "free_energy_at_25_C_kJ_per_mol": {"ωB97M-V": 60.4, "PBE0-D3(BJ)": 59.6, "r²SCAN-D4": 52.6, "LC-ωPBE-D3(BJ)": 59.8, "CCSD(T)": 66.7, "ωB97M-V in C-PCM": 54.2}, "energy_without_thermal_terms_by_ωB97M-V_kJ_per_mol": 8.6, "centre": "Si2", "centre's_charge": 1.16, "centre's_neighbours": [{"atoms": "Si2–H5", "group": "H, which leaves", "length_ang": 1.476, "bond_order": 0.86, "charge": -0.18}, {"atoms": "Si2–O1", "group": "OH", "length_ang": 1.667, "bond_order": 0.73, "charge": -0.88, "hydrogen_bonds_accepted": 1, "angle_from_the_leaving_atom": 117}, {"atoms": "Si2–O3", "group": "OH₂", "length_ang": 1.935, "bond_order": 0.4, "charge": -0.7, "hydrogen_bonds_accepted": 0, "angle_from_the_leaving_atom": 87}, {"atoms": "Si2–Si4", "group": "SiH₃", "length_ang": 2.348, "bond_order": 0.94, "charge": 0.35, "angle_from_the_leaving_atom": 121}, {"atoms": "Si2–O7", "group": "OH(O)", "length_ang": 1.911, "bond_order": 0.41, "charge": -0.42, "hydrogen_bonds_accepted": 0, "angle_from_the_leaving_atom": 85}], "other_changing_bonds": [{"atoms": "O3–H25", "length_ang": 1.032, "bond_order": 0.64}, {"atoms": "O7–H19", "length_ang": 1.203, "bond_order": 0.42}, {"atoms": "O9–H19", "length_ang": 1.215, "bond_order": 0.41}, {"atoms": "O11–H25", "length_ang": 1.533, "bond_order": 0.19}]}, {"point": "intermediate 1", "what": "an adduct", "molecules": "Si₂H₈O₄ + Cl⁻ + H₃O⁺ + 2 H₂O", "free_energy_at_25_C_kJ_per_mol": {"ωB97M-V": 42.8, "PBE0-D3(BJ)": 43.6, "r²SCAN-D4": 38.3, "LC-ωPBE-D3(BJ)": 45.8, "CCSD(T)": 47.1, "ωB97M-V in C-PCM": 38.8}, "energy_without_thermal_terms_by_ωB97M-V_kJ_per_mol": -16.3, "centre": "Si2", "centre's_charge": 1.18, "centre's_neighbours": [{"atoms": "Si2–H5", "group": "H, which leaves", "length_ang": 1.474, "bond_order": 0.88, "charge": -0.18}, {"atoms": "Si2–O1", "group": "OH₂", "length_ang": 2.203, "bond_order": 0.24, "charge": -0.73, "hydrogen_bonds_accepted": 0, "angle_from_the_leaving_atom": 82}, {"atoms": "Si2–O3", "group": "OH", "length_ang": 1.685, "bond_order": 0.69, "charge": -0.85, "hydrogen_bonds_accepted": 1, "angle_from_the_leaving_atom": 115}, {"atoms": "Si2–Si4", "group": "SiH₃", "length_ang": 2.359, "bond_order": 0.92, "charge": 0.33, "angle_from_the_leaving_atom": 123}, {"atoms": "Si2–O6", "group": "O(O)", "length_ang": 1.746, "bond_order": 0.59, "charge": -0.54, "hydrogen_bonds_accepted": 1, "angle_from_the_leaving_atom": 101}]}, {"point": "saddle 2", "what": "Between the two ends of its descents, H5–O6 forms, Si2–H5 breaks, O6–O7 breaks, H22 moves from O3 to O10 and H24 moves from O11 to O7.", "unstable_mode_per_cm": "550i", "that_mode_mostly_changes": ["H5–O6", "O6–O7"], "free_energy_at_25_C_kJ_per_mol": {"ωB97M-V": 107.6, "PBE0-D3(BJ)": 93.3, "r²SCAN-D4": 63.2, "LC-ωPBE-D3(BJ)": 120.8, "CCSD(T)": 104.2, "ωB97M-V in C-PCM": 102.7}, "energy_without_thermal_terms_by_ωB97M-V_kJ_per_mol": 54.9, "centre": "Si2", "centre's_charge": 1.26, "centre's_neighbours": [{"atoms": "Si2–H5", "group": "H, which leaves", "length_ang": 1.56, "bond_order": 0.63, "charge": -0.2}, {"atoms": "Si2–O1", "group": "OH", "length_ang": 1.683, "bond_order": 0.69, "charge": -0.88, "hydrogen_bonds_accepted": 1, "angle_from_the_leaving_atom": 96}, {"atoms": "Si2–O3", "group": "OH₂", "length_ang": 1.818, "bond_order": 0.45, "charge": -0.72, "hydrogen_bonds_accepted": 0, "angle_from_the_leaving_atom": 164}, {"atoms": "Si2–Si4", "group": "SiH₃", "length_ang": 2.351, "bond_order": 0.91, "charge": 0.31, "angle_from_the_leaving_atom": 95}, {"atoms": "Si2–O6", "group": "O(O)", "length_ang": 1.73, "bond_order": 0.65, "charge": -0.51, "hydrogen_bonds_accepted": 0, "angle_from_the_leaving_atom": 68}], "other_changing_bonds": [{"atoms": "O3–H22", "length_ang": 1.041, "bond_order": 0.61}, {"atoms": "H5–O6", "length_ang": 1.85, "bond_order": 0.14}, {"atoms": "O6–O7", "length_ang": 1.607, "bond_order": 0.78}, {"atoms": "O7–H24", "length_ang": 1.074, "bond_order": 0.57}, {"atoms": "O10–H22", "length_ang": 1.489, "bond_order": 0.21}, {"atoms": "O11–H24", "length_ang": 1.408, "bond_order": 0.26}]}, {"point": "the products' complex", "molecules": "Si₂H₆O₃ + H₃O⁺ + Cl⁻ + 3 H₂O", "free_energy_at_25_C_kJ_per_mol": {"ωB97M-V": -447.7, "PBE0-D3(BJ)": -448.6, "r²SCAN-D4": -450.7, "LC-ωPBE-D3(BJ)": -449.2, "CCSD(T)": -458.7, "ωB97M-V in C-PCM": -450.5}, "energy_without_thermal_terms_by_ωB97M-V_kJ_per_mol": -509.2, "centre": "Si2", "centre's_charge": 1.52, "centre's_neighbours": [{"atoms": "Si2–H5", "group": "H(O), which leaves", "length_ang": 2.298, "bond_order": 0, "charge": 0.43}, {"atoms": "Si2–O1", "group": "OH", "length_ang": 1.639, "bond_order": 0.79, "charge": -0.92, "hydrogen_bonds_accepted": 0}, {"atoms": "Si2–O3", "group": "OH", "length_ang": 1.632, "bond_order": 0.8, "charge": -0.93, "hydrogen_bonds_accepted": 0}, {"atoms": "Si2–Si4", "group": "SiH₃", "length_ang": 2.338, "bond_order": 0.92, "charge": 0.33}, {"atoms": "Si2–O6", "group": "OH", "length_ang": 1.679, "bond_order": 0.66, "charge": -0.87, "hydrogen_bonds_accepted": 1}]}], "barrier": {"at_25_C_kJ_per_mol": {"ωB97M-V": 107.6, "PBE0-D3(BJ)": 93.3, "r²SCAN-D4": 63.2, "LC-ωPBE-D3(BJ)": 120.8, "CCSD(T)": 104.2, "ωB97M-V in C-PCM": 102.7}, "range_over_the_methods_kJ_per_mol": 57.6, "that_range_as_percent_of_ωB97M-V's_barrier": 54, "by_ωB97M-V_it_runs": "from the separate reactants to saddle 2", "its_parts_by_ωB97M-V_kJ_per_mol": {"energy_in_a_vacuum": 47.2, "the_continuum": 7.7, "zero_point_energy": -1.5, "thermal_enthalpy": -1.8, "minus_T_times_entropy": 56.0}, "the_same_rise_by_the_structures'_B3LYP-D4_kJ_per_mol": 92.9}, "rates": [{"celsius": 25, "barrier_by_ωB97M-V_kJ_per_mol": 107.6, "log10_of_the_rate_per_second_with_1_mol_per_L_of_etchant_with_its_parts_together": {"ωB97M-V": -6.1, "PBE0-D3(BJ)": -3.6, "r²SCAN-D4": 1.7, "LC-ωPBE-D3(BJ)": -8.4, "CCSD(T)": -5.5, "ωB97M-V in C-PCM": -5.2}}, {"celsius": 80, "barrier_by_ωB97M-V_kJ_per_mol": 118.3, "log10_of_the_rate_per_second_with_1_mol_per_L_of_etchant_with_its_parts_together": {"ωB97M-V": -4.6, "PBE0-D3(BJ)": -2.5, "r²SCAN-D4": 1.9, "LC-ωPBE-D3(BJ)": -6.6, "CCSD(T)": -4.1, "ωB97M-V in C-PCM": -3.9}}], "another_path": {"mechanism": "oxidation in one step", "points": ["the reactants' complex", {"point": "saddle 3", "what": "Between the two ends of its descents, Si2–O6 forms, H5–O6 forms, Si2–H5 breaks, O6–O7 breaks, H17 moves from O6 to O7 and H20 moves from O9 to O7.", "unstable_mode_per_cm": "793i", "that_mode_mostly_changes": ["H5–O6"], "free_energy_at_25_C_kJ_per_mol": {"ωB97M-V": 122.1, "PBE0-D3(BJ)": 95.2, "r²SCAN-D4": 59.0, "LC-ωPBE-D3(BJ)": 143.0, "CCSD(T)": 110.3, "ωB97M-V in C-PCM": 116.8}, "energy_without_thermal_terms_by_ωB97M-V_kJ_per_mol": 79.0, "centre": "Si2", "centre's_charge": 1.29, "centre's_neighbours": [{"atoms": "Si2–H5", "group": "H, which leaves", "length_ang": 1.561, "bond_order": 0.6, "charge": -0.14}, {"atoms": "Si2–O1", "group": "OH", "length_ang": 1.634, "bond_order": 0.8, "charge": -0.92, "hydrogen_bonds_accepted": 0, "angle_from_the_leaving_atom": 106}, {"atoms": "Si2–O3", "group": "OH", "length_ang": 1.631, "bond_order": 0.81, "charge": -0.92, "hydrogen_bonds_accepted": 0, "angle_from_the_leaving_atom": 108}, {"atoms": "Si2–Si4", "group": "SiH₃", "length_ang": 2.349, "bond_order": 0.93, "charge": 0.37, "angle_from_the_leaving_atom": 108}, {"atoms": "Si2–O6", "group": "OH(O)", "length_ang": 2.817, "bond_order": 0.07, "charge": -0.38, "hydrogen_bonds_accepted": 0, "angle_from_the_leaving_atom": 25}], "other_changing_bonds": [{"atoms": "H5–O6", "length_ang": 1.547, "bond_order": 0.22}, {"atoms": "O6–O7", "length_ang": 1.709, "bond_order": 0.7}, {"atoms": "O7–H20", "length_ang": 1.041, "bond_order": 0.63}, {"atoms": "O9–H20", "length_ang": 1.502, "bond_order": 0.21}]}, "the products' complex"], "barrier_at_25_C_kJ_per_mol": {"ωB97M-V": 122.1, "PBE0-D3(BJ)": 95.2, "r²SCAN-D4": 59.0, "LC-ωPBE-D3(BJ)": 143.0, "CCSD(T)": 110.3, "ωB97M-V in C-PCM": 116.8}}, "net_reaction": {"about": "That bond's reaction with the neutral reagent, between separate molecules in the continuum with no explicit water, each at 1 mol/L but for water, which is pure. The path's own products may differ from these, as by taking up water. Against eight measured equilibria, ωB97M-V's net reactions are 28 kJ/mol (109%) too favourable for the four in which HF replaces a borate's OH, and 6 (47%) off on average for the rest.", "smiles": "OO + O[SiH](O)[SiH3] >> O + O[Si](O)(O)[SiH3]", "free_energy_at_25_C_kJ_per_mol": {"ωB97M-V": -448.6, "PBE0-D3(BJ)": -442.6, "r²SCAN-D4": -447.5, "LC-ωPBE-D3(BJ)": -448.8, "CCSD(T)": -459.9, "ωB97M-V in C-PCM": -446.1}, "energy_without_thermal_terms_by_ωB97M-V_kJ_per_mol": -467.0}, "other_saddles_or_held_points": {"about": "These are the structures' own B3LYP-D4 energies, with no thermal terms, above the reactants' complex. None is on the paths above.", "list": [{"between": ["the reactants' complex", "an adduct"], "is_a_saddle": true, "energy_kJ_per_mol": 59.6, "changing_bonds_ang": ["Si–O 2.66", "O–H 1.15", "O–H 1.28"]}, {"between": ["the reactants' complex", "an adduct"], "is_a_saddle": true, "energy_kJ_per_mol": 60.9, "changing_bonds_ang": ["O–H 1.17", "Si–O 2.44", "O–H 1.25"]}, {"between": ["an adduct", "a side reaction's product"], "is_a_saddle": true, "energy_kJ_per_mol": 65.7, "changing_bonds_ang": ["O–Si 2.75", "O–H 1.06", "O–H 1.22", "O–H 1.44", "O–H 1.19"]}, {"between": ["the reactants' complex", "an adduct"], "is_a_saddle": true, "energy_kJ_per_mol": 75.4, "changing_bonds_ang": ["O–H 1.63", "Si–O 1.86", "O–H 1.47", "O–H 1.06", "O–H 1.02"]}, {"between": ["the products' complex", "an adduct"], "is_a_saddle": true, "energy_kJ_per_mol": 101.6, "changing_bonds_ang": ["Si–H 1.56", "H–O 1.89", "O–O 1.59", "O–H 1.09", "O–H 1.38"]}, {"between": ["the products' complex", "an adduct"], "is_a_saddle": true, "energy_kJ_per_mol": 108.9, "changing_bonds_ang": ["O–H 1.02", "Si–H 1.54", "H–O 1.74", "O–O 1.68", "O–H 1.06", "O–H 1.45"]}]}, "starts_in_the_search": 12234, "series": ["Si–H, with OH or SiH₃ on the centre, in which what changes is the number of SiH₃ groups on the centre", "Si(SiH₃)–H, with H or OH on the centre, in which what changes is the number of OH groups on the centre", "Si(SiH₃)(OH)₂–H with each etchant"], "structures_ang": {"the separate cluster": ["O -0.580 -1.739 -0.447", "Si -0.658 -0.163 0.062", "O -0.784 -0.036 1.710", "Si 1.394 0.815 -0.506", "H -1.400 -2.255 -0.507", "H -1.851 0.473 -0.554", "H -1.647 -0.178 2.130", "H 1.439 2.221 -0.027", "H 2.509 0.057 0.121", "H 1.578 0.806 -1.981"], "the reactants' complex": ["O 1.288 0.921 0.006", "Si 0.732 1.644 -1.370", "O 0.249 0.363 -2.340", "Si -1.076 3.092 -0.955", "H 1.888 2.302 -2.023", "O 2.585 -1.470 0.146", "O 1.519 -2.408 0.374", "Cl -0.681 0.887 2.308", "O -0.492 -1.839 -1.142", "O -2.296 -0.974 0.411", "O 0.712 -1.881 2.816", "H 0.674 0.894 0.792", "H -0.090 0.525 -3.236", "H -2.285 2.319 -0.577", "H -0.740 4.057 0.123", "H -1.368 3.854 -2.200", "H 2.113 -0.599 0.052", "H 1.248 -2.237 1.334", "H -0.219 -1.026 -1.673", "H 1.435 -1.777 3.456", "H 0.310 -2.088 -0.557", "H -2.711 -1.671 0.944", "H -1.247 -1.523 -0.500", "H 0.297 -0.988 2.750", "H -1.844 -0.377 1.060"], "saddle 1": ["O -0.604 0.156 0.693", "Si -0.229 -0.446 -0.815", "O 0.033 -2.261 -0.200", "Si -1.916 -1.124 -2.302", "H 1.192 -0.447 -1.214", "O -1.416 2.097 -1.069", "O -0.251 1.350 -1.468", "Cl -0.929 -1.363 3.328", "O 1.575 2.761 -0.759", "O 1.128 2.098 1.719", "O 1.507 -2.547 1.869", "H -0.785 -0.429 1.477", "H -0.756 -2.781 0.037", "H -1.281 -1.445 -3.609", "H -2.931 -0.065 -2.518", "H -2.598 -2.350 -1.806", "H -1.475 1.885 -0.113", "H 2.265 -1.941 1.902", "H 0.668 2.065 -1.169", "H 1.519 2.625 0.244", "H 1.378 3.697 -0.932", "H 0.506 1.378 1.460", "H 1.859 1.653 2.176", "H 0.836 -2.167 2.496", "H 0.704 -2.400 0.571"], "intermediate 1": ["O -1.985 1.245 -1.538", "Si -0.904 -0.644 -1.193", "O 0.437 0.308 -1.559", "Si -1.763 -0.626 1.004", "H -1.699 -1.063 -2.361", "O -0.014 -2.110 -0.868", "O 0.709 -2.576 -2.045", "Cl -1.234 3.335 0.511", "O 2.269 0.493 0.289", "O 1.268 2.175 1.909", "O 2.002 -1.951 1.009", "H -2.951 1.163 -1.596", "H 1.611 0.472 -0.480", "H -1.934 -2.018 1.499", "H -3.081 0.054 1.065", "H -0.818 0.070 1.912", "H 0.264 1.163 -1.983", "H 0.285 -3.440 -2.199", "H -1.803 1.969 -0.869", "H 1.886 1.171 0.975", "H 2.226 -0.455 0.686", "H 1.866 2.922 2.069", "H 0.466 2.567 1.471", "H 1.644 -2.085 1.900", "H 1.253 -2.139 0.393"], "saddle 2": ["O 1.406 -1.281 0.326", "Si 0.821 0.061 1.156", "O 0.351 0.781 -0.445", "Si 2.318 1.769 1.765", "H 0.797 -0.609 2.564", "O -0.770 0.052 1.835", "O -2.039 0.720 1.110", "Cl -1.022 3.331 0.167", "O -0.560 -2.517 -1.205", "O -0.028 -0.315 -2.694", "O -2.650 -0.873 -0.689", "H -1.922 -1.527 -0.864", "H -0.204 -1.251 -2.441", "H 3.544 1.132 2.326", "H 2.738 2.677 0.664", "H 1.717 2.592 2.850", "H 0.182 -2.261 -0.611", "H -1.747 1.640 0.779", "H -0.049 1.700 -0.440", "H 1.780 -1.965 0.903", "H -0.587 -3.485 -1.228", "H 0.203 0.313 -1.363", "H 0.786 -0.332 -3.221", "H -2.268 0.063 0.291", "H -2.797 -0.418 -1.534"], "the products' complex": ["O 0.197 1.221 1.960", "Si 0.098 -0.403 1.762", "O -1.279 -0.891 1.034", "Si 0.292 -1.404 3.866", "H 2.242 -0.745 1.007", "O 1.326 -0.926 0.743", "O 1.235 -0.814 -1.879", "Cl -0.359 3.042 -0.482", "O -1.168 -1.206 -2.609", "O 1.659 1.648 -2.381", "O -2.272 0.642 -0.961", "H 0.056 1.826 1.187", "H -1.696 -0.340 0.321", "H -0.760 -0.893 4.784", "H 1.624 -1.104 4.454", "H 0.148 -2.878 3.746", "H 1.256 -0.901 -0.874", "H 1.439 0.178 -2.090", "H -3.205 0.904 -0.936", "H 0.264 -0.998 -2.195", "H -1.297 -1.003 -3.549", "H 1.058 2.150 -1.773", "H 2.558 1.929 -2.145", "H -1.668 -0.511 -2.110", "H -1.748 1.478 -0.881"], "saddle 3": ["O 0.229 1.273 2.019", "Si -0.017 -0.342 1.983", "O -1.470 -0.803 1.405", "Si 0.348 -1.273 4.109", "H 1.076 -0.909 1.022", "O 1.209 -0.785 -0.514", "O 1.443 -0.699 -2.205", "Cl -0.494 2.903 -0.484", "O -0.982 -1.090 -2.855", "O 1.786 1.827 -2.303", "O -2.216 0.353 -0.914", "H 0.025 1.831 1.221", "H -1.805 -0.420 0.548", "H -0.657 -0.737 5.063", "H 1.715 -0.920 4.566", "H 0.217 -2.748 4.016", "H 1.424 -1.741 -0.483", "H 1.614 0.320 -2.261", "H -3.160 0.562 -1.000", "H 0.461 -0.846 -2.516", "H -1.209 -0.744 -3.732", "H 1.093 2.217 -1.713", "H 2.634 2.097 -1.916", "H -1.509 -0.553 -2.208", "H -1.752 1.226 -0.848"]}, "run_times": ["search by a learned potential (OrbMol-v2) plus a model of solvation, 2 runs (25 atoms): 412 to 672 s each on 32 vCPUs (AMD EPYC, Intel Xeon).", "convergence of saddles, with the descents to their ends, by B3LYP-D4 in C-PCM water, in PySCF, 14 runs (25 atoms): 62 to 1,503 s each on 8 vCPUs (AMD EPYC, Intel Xeon).", "relaxation of the lowest candidates by B3LYP-D4 in C-PCM water, in PySCF, 4 runs (25 atoms): 296 to 437 s each on 8 vCPUs (AMD EPYC).", "vibrations by B3LYP-D4 in C-PCM water, in PySCF, 6 runs (25 atoms): 703 to 940 s each on 16 vCPUs (AMD EPYC, Intel Xeon).", "def2-TZVPD single points in PySCF, in four functionals in SMD water, and in ωB97M-V also in C-PCM and a vacuum, 14 runs (3 to 25 atoms): 18 to 1,252 s each on 4 vCPUs (AMD EPYC, Intel Xeon).", "search by a learned potential (OrbMol-v2) plus a model of solvation, 3 runs (3 to 10 atoms): 10 to 215 s each on 4 vCPUs (AMD EPYC).", "relaxation of the lowest candidates by B3LYP-D4 in C-PCM water, in PySCF, 6 runs (3 to 15 atoms): 17 to 277 s each on 4 vCPUs (AMD EPYC, Intel Xeon).", "vibrations by B3LYP-D4 in C-PCM water, in PySCF, 6 runs (3 to 15 atoms): 7 to 371 s each on 4 vCPUs (AMD EPYC, Intel Xeon).", "search by a learned potential (OrbMol-v2) plus a model of solvation, 4 runs (11 to 15 atoms): 36 to 351 s each on 16 vCPUs (AMD EPYC, Intel Xeon)."]}